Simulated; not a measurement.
{"formula": "MgIn6Ga8", "space_group": "R-3", "property": "orbital make-up of the electronic states", "method": {"name": "r²SCAN, with Löwdin's projections of the states", "program": "our DFT code", "known_error": "In our tests on 61 crystals, our DFT code and VASP agreed within 0.05 eV on a centre and 1 point on a share nine times in ten, but another choice of orbitals often changes a share by 10 to 60% of itself, and typically moves a centre by 0.1 eV, or by 0.3 for an early metal's d and 0.7 for a metal's p."}, "notes": ["Our DFT code projects the states on free atoms' orbitals, made orthogonal by Löwdin's method, and our own script averages over energy, so counts and shares are approximate.", "A shell's centre is the mean energy of the middle 80% of its filled states, over all its element's atoms, and its marks are the means around their 10% and 90% points. Its count includes its share of the bonds, so a formally empty shell has one too.", "Energies are from the Fermi level, and states are counted down to −17 eV. A shell may have gaps between its marks, so its centre is a mean and needn't be a level. Weight in a distant band can pull a mark far out, and the centre too.", "Densities of states are of both spins, and are converged to about 5%, except beside narrow peaks and in dips. Those at the Fermi level are averaged over about 0.1 eV, so beside a steep edge they take in its tail.", "The rest of the states lies in shells that aren't named, such as most elements' outer s, or in no orbital, as between the atoms. Most metals' empty p shells aren't projected on, so their neighbours' counts and shares take in part of that weight.", "These states are calculated without spin–orbit coupling, which would split In 5p."], "caution": "The crystal's structure or ground state is in some doubt; see the notes after the results.", "values": {"filled_shells": {"In 5s": {"electrons_per_atom": 1.3, "centre_eV": -4.51, "lower_mark_eV": -8.7, "upper_mark_eV": -1.0}, "In 5p": {"electrons_per_atom": 1.6, "centre_eV": -3.9, "lower_mark_eV": -8.8, "upper_mark_eV": -0.6}, "Ga 4s": {"electrons_per_atom": 1.2, "centre_eV": -5.84, "lower_mark_eV": -9.6, "upper_mark_eV": -1.6}, "Ga 4p": {"electrons_per_atom": 2.0, "centre_eV": -3.65, "lower_mark_eV": -8.2, "upper_mark_eV": -0.7}}, "states_at_the_fermi_level_per_eV_per_atom": 0.43, "mean_states_per_eV_per_atom_in_ranges_from_the_fermi_level": {"−1.5 to 0 eV": 0.39, "−0.3 to 0 eV": 0.42, "0 to 0.3 eV": 0.38, "0 to 1.5 eV": 0.4}, "shares_at_the_fermi_level_percent": {"Ga 4p": 39, "In 5p": 30, "In 5s": 13, "Ga 4s": 13, "the rest": 4}, "states_at_the_fermi_level_per_eV_per_atom_of_its_element": {"In 5s": 0.15, "In 5p": 0.33, "Ga 4s": 0.11, "Ga 4p": 0.32}}, "structure": {"cell": {"a": 8.836, "c": 14.467}, "sites": [["Mg", "3a", 0, 0, 0], ["In", "18f", 0.1646, 0.2439, 0.1901], ["Ga", "6c", 0, 0, 0.4108], ["Ga", "18f", 0.0974, 0.7918, 0.6683]], "relaxed_in": "r²SCAN", "starting_structure": "a calculated one from the Alexandria database"}, "ground_state": {"method": "r²SCAN", "program": "our DFT code", "energy_above_hull_meV_per_atom": 76, "magnetic_order": "none"}, "notes_on_the_results": {"notes": ["Within 1.5 eV of the Fermi level the density of states, per eV and atom and averaged over about 0.1 eV, is highest (0.45) at −1.35 eV. Within 1.5 eV of the Fermi level it is lowest (0.31) at −0.55 eV.", "The remaining notes are on the crystal's structure and ground state.", "The crystal's relaxation moved far from the starting structure."]}, "run_times": {"this_property": ["Our DFT code, r²SCAN single point with density of states (15 atoms, 6×6×6 k-mesh, 10×10×10 k-mesh for the density of states): 47 s on 16 vCPUs (AMD EPYC)."]}}